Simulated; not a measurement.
{"formula": "Y2Co(SO4)2(TeO3)2", "space_group": "P-1", "property": "electric field gradients and quadrupole couplings", "method": {"name": "r²SCAN+U (U = 2.3 eV on Co)", "program": "dft", "known_error": "In our tests on 74 crystals, none a known magnet or with a U, 83 quadrupole couplings lay typically 10% from the measured ones, but small ones can be far off, and in four salts with nearly degenerate d orbitals Fe's Mössbauer splittings were mostly 1.6 to 3 times too large."}, "notes": ["The gradients are for atoms at rest. Vzz is the tensor's principal value of largest size. A coupling is the size of eQVzz/h, for the isotope's tabulated quadrupole moment Q (Stone, IAEA, INDC(NDS)-0833, 2021). A site's number counts its element's sites in the structure's order.", "Spin–orbit coupling is left out, which can move the gradients at and beside Te. In our tests it moved some heavy elements' by next to nothing, and Bi's in Bi₂Se₃ by over half.", "The gradients are those of the magnetic state, whose order, uneven filling of the orbitals or slight distortion can give a site a gradient or an asymmetry that the structure's symmetry forbids. Where it makes a site's atoms differ, the largest is given. An NQR line leaves out the hyperfine field of that order, which would split it.", "The remaining notes are on the crystal's structure and ground state.", "A crystal with this formula and space group has been made, but this one began from another, predicted structure, and needn't have the same arrangement of atoms.", "In our tests on oxides, the gap in r²SCAN with a U missed measured ones by 0.5 eV on average, and was about as often too wide as too narrow.", "r²SCAN+U can choose the wrong magnetic order, or give one to a crystal that really has none."], "caution": "The crystal's structure or ground state is in some doubt; see the notes after the results.", "structure": {"cell": {"a": 5.449, "b": 8.075, "c": 8.086, "alpha": 112.87, "beta": 96.01, "gamma": 107.41}, "sites": [["Y", "2i", 0.3409, 0.473, 0.2648], ["Co", "1a", 0, 0, 0], ["Te", "2i", 0.3719, 0.8515, 0.7365], ["S", "2i", 0.0788, 0.2689, 0.7788], ["O", "2i", 0.0418, 0.9186, 0.2162], ["O", "2i", 0.0547, 0.762, 0.8015], ["O", "2i", 0.1317, 0.6931, 0.3142], ["O", "2i", 0.2075, 0.4272, 0.9678], ["O", "2i", 0.2845, 0.2611, 0.673], ["O", "2i", 0.3697, 0.6089, 0.5737], ["O", "2i", 0.4018, 0.1625, 0.0788]], "relaxed_in": "r²SCAN+U (U = 2.3 eV on Co)", "starting_structure": "a calculated one from the Alexandria database"}, "values": {"sites": {"Y": {"Vzz_1e21_V_per_m2": -5.83, "asymmetry": 0.47}, "Co": {"Vzz_1e21_V_per_m2": 10.5, "asymmetry": 0.44, "Vzz_axis": "at 68° to its shortest bond (to O)", "isotope": "59Co", "quadrupole_coupling_size_MHz": 107, "highest_NQR_line_MHz": 22.4}, "Te": {"Vzz_1e21_V_per_m2": -49.1, "asymmetry": 0.16}, "S": {"Vzz_1e21_V_per_m2": 0.84, "asymmetry": 0.65, "isotope": "33S", "quadrupole_coupling_size_MHz": 1.41, "highest_NQR_line_MHz": 0.756}, "O1": {"Vzz_1e21_V_per_m2": 13.8, "asymmetry": 0.11, "isotope": "17O", "quadrupole_coupling_size_MHz": 8.54, "highest_NQR_line_MHz": 2.55}, "O2": {"Vzz_1e21_V_per_m2": 10.2, "asymmetry": 0.44, "isotope": "17O", "quadrupole_coupling_size_MHz": 6.29, "highest_NQR_line_MHz": 1.82}, "O3": {"Vzz_1e21_V_per_m2": 13.8, "asymmetry": 0.11, "isotope": "17O", "quadrupole_coupling_size_MHz": 8.52, "highest_NQR_line_MHz": 2.55}, "O4": {"Vzz_1e21_V_per_m2": 13.7, "asymmetry": 0.15, "isotope": "17O", "quadrupole_coupling_size_MHz": 8.49, "highest_NQR_line_MHz": 2.54}, "O5": {"Vzz_1e21_V_per_m2": 13.5, "asymmetry": 0.11, "isotope": "17O", "quadrupole_coupling_size_MHz": 8.35, "highest_NQR_line_MHz": 2.5}, "O6": {"Vzz_1e21_V_per_m2": 9.82, "asymmetry": 0.05, "isotope": "17O", "quadrupole_coupling_size_MHz": 6.08, "highest_NQR_line_MHz": 1.82}, "O7": {"Vzz_1e21_V_per_m2": 10.1, "asymmetry": 0.05, "isotope": "17O", "quadrupole_coupling_size_MHz": 6.26, "highest_NQR_line_MHz": 1.88}}}, "ground_state": {"method": "r²SCAN+U", "program": "dft", "energy_above_hull_meV_per_atom": 0, "magnetic_order": "ferromagnetic", "kind_of_order_is_decided_in_this_method": false}, "notes_on_the_results": {"notes": ["By Löwdin's projections, Co's d orbitals hold 7.22 electrons, and dxy + dx²−y² − (dxz + dyz)/2 − dz² is +0.36, with z along the axis of Vzz. These counts move charge from anions to cations, so they compare only between sites with like neighbours, and to about 0.03 electron. A positive imbalance makes Vzz more positive, but uneven p orbitals, which aren't counted, often outweigh it.", "The remaining notes are on the crystal's structure and ground state.", "The magnetic order is undecided, since the lowest states are too close to rank with confidence.", "The gap depends on the order: in r²SCAN+U and on the same k-points, another state, with opposed spins and no net moment, has a gap that is 0.11 eV wider.", "The electrons with a U may settle in several states, and this is the lowest that a search found in this cell."]}, "run_times": {"this_property": ["r²SCAN+U single point with electric field gradients (21 atoms, 160 k-points, spin-polarised): 90 s on 16 vCPUs (AMD EPYC).", "r²SCAN+U single point (21 atoms, 160 k-points, spin-polarised): 95 s on 16 vCPUs (AMD EPYC).", "Together these used 49 vCPU-minutes."]}}